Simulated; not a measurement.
{"formula": "CeP5", "space_group": "P2_1/m", "property": "refractive index and optical absorption", "method": {"name": "r²SCAN by independent particles, moved to HSE06's gap, without excitons, local fields, phonons or spin–orbit coupling", "program": "dft", "known_error": "We have no test on magnets, and in our tests on 54 other crystals with direct gaps over 1.2 eV, it missed the refractive index measured below the gap by 3% on average."}, "notes": ["Spin–orbit coupling, which is left out, splits a partly filled f shell, and may change the gap and this spectrum markedly.", "The onsets share the error of HSE06's gap. We have no test on such magnets, and in our tests on 44 magnetic insulators of 3d metals HSE06 missed the measured gap by 0.7 eV on average.", "The remaining notes are on the crystal's structure and ground state.", "The measured crystal that matches it was made under high pressure, and may be only metastable at normal pressure.", "r²SCAN leaves the 4f electron of trivalent Ce at the Fermi level, which can make an insulator a metal. A partly filled 4f shell has several states in r²SCAN, and a calculation can end in one that is up to 0.1 eV per atom above the lowest.", "In our tests on intermetallic compounds and pnictides of trivalent Ce, HSE06 closed so narrow a gap in about half, and widened it in most others. So the gap in r²SCAN can be too wide as well as too narrow, and the crystal may be a metal.", "r²SCAN can choose the wrong magnetic order, or give one to a crystal that really has none."], "caution": "Some of these results are doubtful; see the notes after them.", "structure": {"cell": {"a": 4.924, "b": 9.637, "c": 5.545, "beta": 105.11}, "sites": [["Ce", "2e", 0.0347, 0.25, 0.3712], ["P", "2e", 0.2895, 0.25, 0.9264], ["P", "4f", 0.2937, 0.5402, 0.3914], ["P", "4f", 0.3803, 0.5905, 0.0377]], "relaxed_in": "r²SCAN", "starting_structure": "a measured one from the Crystallography Open Database"}, "values": {"refractive_index_at_long_wavelengths": 3.56, "electronic_permittivity": 12.7, "refractive_index_at_589_nm": 3.91, "refractive_index_at_589_nm_by_polarisation": {"at 18° from b": 3.86, "at 20° from c": 3.91, "nearly perpendicular to the bc plane": 3.97}, "birefringence_at_long_wavelengths": 0.07, "birefringence_at_589_nm": 0.112, "abbe_number": null, "onset_of_direct_absorption_at_1_per_μm_eV": 0.71, "onset_above_band_gap_eV": 0.31, "onset_of_direct_absorption_at_10_per_μm_eV": 1.86, "direct_absorption_at_589_nm_per_μm": 16, "efficiency_of_an_ideal_solar_cell_0.5_μm_thick_by_direct_absorption_percent": 7.9}, "ground_state": {"method": "r²SCAN", "program": "dft", "energy_above_hull_meV_per_atom": 0, "magnetic_order": "antiferromagnetic", "kind_of_order_is_decided_in_this_method": false}, "notes_on_the_results": {"notes": ["Every transition is moved up by 0.46 eV, which makes the least direct gap 0.66 eV, as in HSE06. The band gap in HSE06 is 0.40 eV, and without phonons nothing is absorbed between the two.", "The transition across r²SCAN's least direct gap is weak: its Kane energy 2|p|²/m is 0.10 eV, as a mean over polarisations. That is summed over the 2 transitions within about 0.03 eV of the lowest. The first transition at that point whose mean Kane energy is 1 eV or more lies 1.90 eV higher.", "Some polarisation reaches 1 per μm at 0.67 eV, and at 0.93 eV all of them do, a spread of 0.26 eV. The first polarisation lies along b and the last at 22° from c, 87° apart.", "Up to 8 eV, the mean ε₂, smoothed, has a peak of 14 at 4.8 eV.", "Light of 589 nm lies above the direct gap, so the index there is the real part of a complex one, which we haven't tested and which can change fast with the wavelength. The mean index doesn't rise from 656 nm to 486, where it is 3.92 and 3.87, so it has no Abbe number.", "Sunlight (AM1.5G) offers 67.0 mA/cm² above the band gap of 0.40 eV, of which a film 500 nm thick on a mirror, with no reflection at its front, absorbs 57.1 by direct transitions. With only the radiative loss of a perfect absorber with that gap, a film's efficiency would be 7.9%. That is as uncertain as the absorption near the edge.", "The shift exceeds the gap that it corrects, so the strength of the absorption near the edge is uncertain. Where that absorption is strong, the index is uncertain too, even at long wavelengths. In a magnet one shift for all transitions is crude, and those within an ion's own shell, which colour many such crystals, are missing. r²SCAN misplaces the f levels of Ce, so the transitions from or to them are unreliable.", "The remaining notes are on the crystal's structure and ground state.", "The magnetic order is undecided, since the lowest states are too close to rank with confidence."]}, "run_times": {"this_property": ["HSE06 single point with band energies, 5 runs (24 atoms, 20 k-points, spin-polarised): from 8.1 min to 25 min (both of those: bands at 5 k-points) on 32 vCPUs (AMD EPYC), summing to 75 min.", "PBEsol+U single point, 2 runs (24 atoms, 6 k-points, spin-polarised): 23 to 39 s each on 4 vCPUs (AMD EPYC).", "PBEsol+U search for the lowest filling of the orbitals (24 atoms, 6 k-points, spin-polarised, light settings): 51 s on 4 vCPUs (Intel Xeon).", "r²SCAN single point with independent-particle optics (24 atoms, 192 k-points, 144 empty bands, spin-polarised): 90 min on 32 vCPUs (Intel Xeon).", "r²SCAN single point with independent-particle optics (24 atoms, 192 k-points, 1 k-point for the optics, 78 empty bands, spin-polarised): 3.3 min on 16 vCPUs (AMD EPYC).", "Together these used 89 vCPU-hours."]}}